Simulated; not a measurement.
{"formula": "La2Cu3InAl4", "space_group": "P-4m2", "property": "optical response and colour of a metal", "method": {"name": "r²SCAN", "program": "dft", "known_error": "In our tests on 21 metals, its reflectance near 633 nm missed the measured one by 4 percentage points in the median, but by 19 to 28 in copper, TiN and AuAl₂, and in an earlier test by 38 in VN."}, "notes": ["The spectrum is that of independent particles, without local fields or spin–orbit coupling. The free electrons' damping isn't calculated, but taken as 0.1 eV. The transitions between bands are smeared by 0.1 eV, and their lifetimes, which would smooth peaks and dips, are left out.", "A reflectance is a flat surface's at normal incidence, and the colour is that of its mirror reflection in daylight. They and ε are means over polarisations. The film is free-standing and has that mean ε, and the sunlight is AM1.5G. The sphere is far smaller than the wavelength, and a value for a range is a mean over photon energy. The dip is the lowest clear local minimum from 390 to 750 nm, and its place is only rough.", "r²SCAN puts the filled d bands of Cu too high, so any transitions from them begin too low, in a true metal by some tenths of an eV. r²SCAN misplaces the f levels of La, so the transitions from or to them are unreliable.", "The lowest plasmon is taken as the first energy at which ε₁ rises through zero with an ε₂ under 2, or under 5 if that zero is sharp. The strongest peak of energy loss can lie far higher. Over 8 eV ε₁ often grazes zero, so the plasmon can be many eV wide, and another zero could have counted. Its energy hasn't been tested against measurement."], "structure": {"cell": {"a": 4.318, "c": 10.612}, "sites": [["La", "2g", 0, 0.5, 0.2598], ["Cu", "1a", 0, 0, 0], ["Cu", "2g", 0, 0.5, 0.6206], ["In", "1b", 0.5, 0.5, 0], ["Al", "1c", 0.5, 0.5, 0.5], ["Al", "1d", 0, 0, 0.5], ["Al", "2g", 0, 0.5, 0.8494]], "relaxed_in": "r²SCAN", "starting_structure": "a calculated one from the Alexandria database"}, "values": {"unscreened_plasma_energy_of_free_electrons_eV": 4.48, "least_unscreened_plasma_energy_over_polarisations_eV": 3.3, "polarisation_of_plasmon_and_onset": "across c", "lowest_plasmon_eV": 13.08, "interband_onset_eV": null, "reflectance_percent": {"450 nm": 55, "550 nm": 53, "633 nm": 51, "650 nm": 50}, "permittivity_at_633_nm": {"ε1": 3.1, "ε2": 20}, "dip_in_reflectance": {"wavelength_nm": 700, "reflectance_percent": 49}, "interband_ε2": {"0.5 eV": 58, "0.75 eV": 28, "1 eV": 22, "1.25 eV": 21, "1.5 eV": 18, "2 eV": 20, "3 eV": 12, "5 eV": 9.5}, "colour_CIELAB": {"L*": 78, "a*": 0, "b*": -2, "C*": 2}, "sunlight_absorbed_by_an_opaque_piece_percent": 42, "daylight_through_a_10_nm_film_percent": 23, "width_of_hyperbolic_range_eV": 0.0, "absorption_of_a_small_sphere_in_water_um2_per_um3": {"400 to 700 nm": 15, "700 to 1350 nm": 7.0}, "mean_interband_ε2_from_800_to_2500_nm": 27}, "ground_state": {"method": "r²SCAN", "program": "dft", "energy_above_hull_meV_per_atom": 65, "magnetic_order": "none"}, "notes_on_the_results": {"notes": ["The free electrons' plasma energy is 4.48 eV (5.0 across c and 3.3 along c). The plasmon is given for light polarised across c, where the crystal conducts best. That polarisation's ε₁ first rises through zero at 1.64 eV, but with an ε₂ of 15 that is too damped to count as a plasmon. The lowest zero that is sharp, or has little loss, is the plasmon at 13.08 eV.", "For light polarised across c, the ε₂ of the transitions between bands is already over 1 at 0.3 eV, the lowest energy that is looked at, so no onset is given. A clear window, in which it stays under 1 just above the plasmon, is looked for only where the plasmon lies under 5 eV.", "At 633 nm, by axis, ε is 5.1 + 21i across c and −0.74 + 17i along c.", "The absorption of a small sphere of it in water has no strong, clear peak between 0.5 and 5 eV, but rises to 57 μm² per μm³ by 5 eV. The sphere's plasmon needs ε₁ near −3.5 and a small ε₂.", "From 1.64 eV to 2.21 eV, ε₁ is negative for one polarisation and positive for another, and that is the widest of several such stretches. But to count as hyperbolic it has to be larger in size than ε₂ in both, and no such range is 0.05 eV wide. Within that stretch it comes nearest at 1.88 eV, where ε is 5.7 + 19i across c and −0.85 + 18i along c."]}, "run_times": {"this_property": ["r²SCAN single point with independent-particle optics (10 atoms, 294 k-points, 147-point k-mesh for the optics, 136 bands, k·p interpolation between the k-points): 80 s on 4 vCPUs (AMD EPYC)."]}}